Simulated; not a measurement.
{"molecule": "MnI", "what": "The cross section and rate for the ionisation of manganese monoiodide by electrons, with its polarisability, in the gas", "formula": "IMn", "about": "Each species is calculated as one molecule in vacuum, in its lowest form found. Molecules are chosen to fill series, and some have never been made.", "series": ["The ions of MI, in the gas", "The ions of MnX, in the gas", "The ions of MnIₙ, in the gas", "The ions of MnI(CO)ₙ, in the gas"], "method": {"structure": "The lowest form found of the neutral, a septet, from starts that the learned potential OrbMol-v2 proposed. It was relaxed in ωB97X-D3(BJ), in PySCF.", "cross_section": "The binary-encounter-Bethe (BEB) model of Kim and Rudd (Phys. Rev. A 50, 3954), a formula with no fitted constant, on the binding and kinetic energies of Hartree–Fock orbitals from PySCF 2.15.1. Those are in def2-TZVP. The level with the largest share (97%) of the orbital that ωB97X-D3(BJ)'s ion lacks is moved to ωB97M-V's vertical ionisation energy, as is any that lies above that, and the others keep Hartree–Fock's energies, which are often too deep. The rates depend strongly on those levels, so they're rougher than the peak. It's the total over all the ions that a collision gives, but leaves out excitation followed by autoionisation. Orbitals of like energies are listed together. Atoms beyond Ne have that basis uncontracted, and SBKJC core potentials, after Huo and Kim (Chem. Phys. Lett. 319, 576). Ionisation from those cores is left out.", "on_G₀W₀'s_levels": "The same sum, on ωB97X-D3(BJ)'s orbitals in that basis, with their binding energies from PySCF's G₀W₀ (density-fitted, by analytic continuation), and with no level moved. Each estimates a band of the photoelectron spectrum, without spin–orbit coupling, though beyond about 20 eV a real band often breaks up into satellites. Levels that DFT puts deeper than 40 eV only keep DFT's energies, and are marked so. A level's make-up is Löwdin's, in the free atoms' orbitals. Each spin has levels of its own, which only roughly stand for the ion's multiplets.", "dipole_and_polarisability": "ωB97M-V without its VV10 term, in PySCF, with all electrons in x2c-TZVPPall and diffuse functions. The polarisability is the electronic part alone, from the dipole in small static fields."}, "checks_against_measurements": ["On 1 measured peak cross section of a transition metal's compound, BEB on Hartree–Fock's levels is off by 0.30 Å² (2.0%), but that is too few to judge. BEB on G₀W₀'s levels is off by 9.7%.", "The rates, and the cross sections away from the peak, aren't checked.", "On 23 measured first photoelectron bands of transition metals' compounds (mostly closed shells), G₀W₀ is off by a mean of 0.25 eV (2.6%) and at most 0.7 eV, which passes the limit of 5% that was set beforehand. Their deeper levels aren't checked.", "On 16 measured polarisabilities (of hydrides, halides, three metallocenes and OsO4), ωB97M-V is off by a mean of 0.31 Å³ (3.6%), which passes the limit of 6% that was set beforehand, as do its trends. It had no case like this one, so this counts as unchecked."], "vertical_ionisation_energy_eV": {"ωB97M-V": 7.57, "PBE0-D3(BJ)": 7.63, "r²SCAN-D4": 7.7, "B2GP-PLYP-D3(BJ)": 7.59, "CCSD(T)": 7.66}, "Hartree–Fock_orbitals_[binding_eV,kinetic_eV,electrons]": [[7.8, 13.6, 1, "moved to the ionisation energy"], [9.6, 12.5, 2], [9.6, 14.3, 2], [10.8, 14.8, 1], [11.3, 16.8, 1], [18.3, 171.6, 5], [23.2, 10.4, 1], [23.4, 13.6, 1], [61.6, 92.2, 3], [76.3, 94.7, 3], [100.6, 50.3, 1], [112.9, 51.3, 1]], "BEB_cross_section_Å²": {"8 eV": 0.087, "10 eV": 0.678, "12 eV": 2.08, "15 eV": 4.07, "20 eV": 6.32, "30 eV": 8.63, "50 eV": 9.66, "70 eV": 9.37, "100 eV": 8.56, "200 eV": 6.38, "500 eV": 3.67, "1000 eV": 2.23}, "its_peak": {"eV": 50, "Å²": 9.66}, "BEB_rate_coefficient_for_Maxwellian_electrons_m³_per_s": {"kT = 2 eV": {"value": 1e-15, "with_the_methods'_highest_and_lowest_ionisation_energies": [9.5e-16, 1e-15]}, "kT = 3 eV": {"value": 5.7e-15, "with_the_methods'_highest_and_lowest_ionisation_energies": [5.5e-15, 5.7e-15]}, "kT = 5 eV": {"value": 2.6e-14, "with_the_methods'_highest_and_lowest_ionisation_energies": [2.6e-14, 2.6e-14]}, "kT = 10 eV": {"value": 9.8e-14, "with_the_methods'_highest_and_lowest_ionisation_energies": [9.8e-14, 9.8e-14]}}, "on_G₀W₀'s_levels": {"G₀W₀_levels_[binding_eV,kinetic_eV,electrons,make-up]": [[7.8, 16.1, 1, "60% Mn 4s, 27% I 5p"], [9.4, 14.1, 2, "96% I 5p"], [9.4, 17.9, 2, "97% I 5p"], [10.6, 17.6, 1, "82% I 5p"], [11.0, 27.4, 1, "60% I 5p, 30% Mn 4s"], [14.2, 164.4, 3, "95% Mn 3d"], [14.4, 174.1, 2, "99% Mn 3d"], [20.2, 11.2, 2, "94% I 5s"], [56.7, 92.3, 3, "100% Mn 3p", "DFT's"], [63.4, 94.3, 3, "100% Mn 3p", "DFT's"], [89.6, 50.2, 1, "100% Mn 3s", "DFT's"], [95.9, 51.0, 1, "100% Mn 3s", "DFT's"]], "BEB_cross_section_Å²": {"8 eV": 0.0389, "10 eV": 0.643, "12 eV": 2.02, "15 eV": 3.93, "20 eV": 6.27, "30 eV": 8.8, "50 eV": 10.0, "70 eV": 9.82, "100 eV": 9.09, "200 eV": 6.9, "500 eV": 4.02, "1000 eV": 2.45}, "its_peak": {"eV": 53, "Å²": 10.0}, "BEB_rate_coefficient_for_Maxwellian_electrons_m³_per_s": {"kT = 2 eV": 9.3e-16, "kT = 3 eV": 5.5e-15, "kT = 5 eV": 2.6e-14, "kT = 10 eV": 9.9e-14}, "agreement": "Its first level, at 7.78 eV, is 2% above ωB97M-V's vertical ionisation energy without its spin–orbit shift. Its peak is 4% above that on Hartree–Fock's levels, and its rate at kT = 3 eV is 4% below theirs."}, "in_ωB97M-V": {"dipole_moment_D": 2.87, "mean_polarisability_Å³": 12.5}, "atoms_in_ωB97X-D3(BJ)_Å": "Mn 0.000 0.000 0.000; I -1.485 -2.088 -0.237", "run_times": ["ωB97X-D3(BJ) relaxations of a neutral species, with its vibrations, and its single points in four functionals and with spin–orbit coupling, and its ions at that structure, its Hartree–Fock orbitals and its dipole in small fields, in PySCF (2 atoms): 301 s on 4 vCPUs (AMD EPYC).", "ωB97X-D3(BJ) single points of a neutral and its cation, with the neutral's Hartree–Fock orbitals and G0W0 levels, in PySCF (2 atoms): 38 s on 4 vCPUs (AMD EPYC)."]}